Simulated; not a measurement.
{"formula": "FeF3", "space_group": "R-3", "property": "effective masses", "method": {"name": "r²SCAN+U+rVV10 without spin–orbit coupling or phonons, as the bare bands' conductivity masses, averaged over each edge's carriers at 300 K", "program": "The DFT code and BoltzTraP2 26.3.1"}, "notes": ["A carrier's mass is the harmonic mean over directions.", "The distance to the next band is the least at one k-point, among the states within 0.1 eV of the edge.", "The moments are held in their order, which a real crystal may have lost at 300 K. Another order, even of nearly the same energy, can halve or double a heavy mass.", "Values are capped at 50 mₑ. A heavier mass is only rough, and the interpolation's noise can make it far too light.", "These masses can depend strongly on the U, and with the same U two codes differed by a quarter in one of our tests. Real carriers in such a crystal may hop as small polarons, which are left out.", "Coordinates of k are in the reciprocal axes of the conventional cell.", "The remaining notes are on the crystal's structure and ground state.", "In our tests on five chlorides and bromides, the gap in r²SCAN with a U was up to 1.5 eV too narrow. We have tested no fluoride, whose gap may be several eV too narrow.", "r²SCAN+U+rVV10 can choose the wrong magnetic order, or give one to a crystal that really has none."], "caution": "Some of these results are doubtful; see the notes after them.", "structure": {"cell": {"a": 5.261, "c": 13.328}, "sites": [["Fe", "6c", 0, 0, 0.1681], ["F", "18f", 0.0015, 0.3775, 0.5773]], "relaxed_in": "r²SCAN+U+rVV10 (U = 2.5 eV on Fe)", "starting_structure": "a calculated one from the Open Quantum Materials Database"}, "values": {"electron_mass_mₑ": "over 50", "electron_masses_by_direction_mₑ": {"in the ab plane": 46, "along c": "over 50"}, "electron_density_of_states_mass_mₑ": 33, "effective_density_of_conduction_states_at_300_K_per_cm3": 4.8e+21, "conduction_bottom_at": "zone-boundary point k = (0, 0, 1.5)", "distance_to_the_next_conduction_band_of_its_spin_eV": 0.01, "hole_mass_mₑ": 17, "hole_masses_by_direction_mₑ": {"in the ab plane": 17, "along c": 17}, "hole_density_of_states_mass_mₑ": 17, "effective_density_of_valence_states_at_300_K_per_cm3": 1.7e+21, "valence_top_at": "near k = (0, 0, 0.49)", "distance_to_the_next_valence_band_of_its_spin_eV": 0.0}, "ground_state": {"method": "r²SCAN+U+rVV10", "program": "dft", "energy_above_hull_meV_per_atom": 124, "magnetic_order": "antiferromagnetic"}, "notes_on_the_results": {"notes": ["The conduction band comes within 0.02 eV of its bottom at a point near k = (0, 0, 0.49) too.", "Electrons, whose edge lies at the zone-boundary point k = (0, 0, 1.5): 46.2 mₑ in the ab plane and 2400 along c, with a harmonic mean of 69. Their band comes within 0.02 eV of that edge at a point near k = (0, 0, 0.49), where the gap counts as direct. Their density-of-states mass, with all bands and valleys, is 33.3 mₑ. At the edge's own wavevector, the next band of its spin lies 0.10 eV higher. Among the states within 0.1 eV of the edge, that vertical distance falls to about 0.01 eV.", "The remaining notes are on the crystal's structure and ground state.", "The crystal lies 124 meV per atom above another structure of this formula, a measured one (COD 1000476) in space group R-3c."], "on_the_method": {"known_error": "We have no test on magnets or on bands as narrow as its electrons' and holes', whose masses depend strongly on the functional and the U, and whose real carriers often hop as small polarons."}}, "run_times": {"this_property": ["r²SCAN+U+rVV10 single point with band energies, 4 runs (8 atoms, 7×7×7 k-mesh, spin-polarised): from 16 s (bands at 54 k-points) to 38 s (bands at 320 k-points) on 16 vCPUs (Intel Xeon), summing to 1.7 min.", "BoltzTraP2, band interpolation and Boltzmann transport (8 atoms, 10 bands, 112 irreducible k-points): 10 s on 4 vCPUs (AMD EPYC).", "Together these used 27 vCPU-minutes."]}}